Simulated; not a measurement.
{"formula": "KInGa2I4", "space_group": "P2/m", "property": "electric field gradients and quadrupole couplings", "method": {"name": "r²SCAN+rVV10", "program": "dft", "known_error": "In our tests on 74 crystals, 83 quadrupole couplings of various elements lay typically 10% from the measured ones, and within 25% four times in five, though small ones can be far off."}, "notes": ["The gradients are for atoms at rest. Vzz is the tensor's principal value of largest size. A coupling is the size of eQVzz/h, for the isotope's tabulated quadrupole moment Q (Stone, IAEA, INDC(NDS)-0833, 2021). A site's number counts its element's sites in the structure's order.", "Spin–orbit coupling is left out, which can move the gradients at and beside In and I. In our tests it moved some heavy elements' by next to nothing, and Bi's in Bi₂Se₃ by over half.", "The remaining notes are on the crystal's structure and ground state.", "The gap of a halide in r²SCAN+rVV10 is typically 25 to 35% too narrow, by our tests."], "values": {"sites": {"K": {"Vzz_1e21_V_per_m2": -0.38, "asymmetry": 0.08, "isotope": "39K", "quadrupole_coupling_size_MHz": 0.55, "highest_NQR_line_MHz": 0.275}, "In": {"Vzz_1e21_V_per_m2": -0.72, "asymmetry": 0.03, "isotope": "115In", "quadrupole_coupling_size_MHz": 13.5, "highest_NQR_line_MHz": 2.24}, "Ga1": {"Vzz_1e21_V_per_m2": 0.3, "asymmetry": 0.26, "isotope": "69Ga", "quadrupole_coupling_size_MHz": 1.24, "highest_NQR_line_MHz": 0.628}, "Ga2": {"Vzz_1e21_V_per_m2": 0.24, "asymmetry": 0.3, "isotope": "69Ga", "quadrupole_coupling_size_MHz": 0.999, "highest_NQR_line_MHz": 0.507}, "I1": {"Vzz_1e21_V_per_m2": -6.02, "asymmetry": 0.05, "Vzz_axis": "along its bonds to Ga and K", "isotope": "127I", "quadrupole_coupling_size_MHz": 100, "highest_NQR_line_MHz": 30.1}, "I2": {"Vzz_1e21_V_per_m2": 6.01, "asymmetry": 0.08, "Vzz_axis": "along its bonds to Ga and In", "isotope": "127I", "quadrupole_coupling_size_MHz": 100.0, "highest_NQR_line_MHz": 30.0}}}, "structure": {"cell": {"a": 8.216, "b": 4.74, "c": 8.307, "beta": 109.22}, "sites": [["K", "1a", 0, 0, 0], ["In", "1e", 0.5, 0.5, 0], ["Ga", "1f", 0, 0.5, 0.5], ["Ga", "1g", 0.5, 0, 0.5], ["I", "2m", 0.2444, 0, 0.7332], ["I", "2n", 0.2558, 0.5, 0.2671]], "relaxed_in": "r²SCAN+rVV10", "starting_structure": "a calculated one from the Alexandria database"}, "ground_state": {"method": "r²SCAN+rVV10", "program": "dft", "energy_above_hull_meV_per_atom": 118, "magnetic_order": "none"}, "notes_on_the_results": {"notes": ["By Löwdin's projections, I1's p orbital along the axis of Vzz holds 1.80 electrons, and the two across it 1.72 each on average; I2's p orbital along the axis of Vzz holds 1.72 electrons, and the two across it 1.81 each on average. These counts move charge from anions to cations, so they compare only between sites with like neighbours, and to about 0.03 electron. In our tests an imbalance of under 0.2 electron followed the gradient poorly."]}, "run_times": {"this_property": ["r²SCAN+rVV10 single point with electric field gradients (8 atoms, 120 k-points): 11 s on 4 vCPUs (AMD EPYC).", "r²SCAN+rVV10 single point (8 atoms, 120 k-points): 17 s on 4 vCPUs (AMD EPYC).", "Together these used 1.9 vCPU-minutes."]}}